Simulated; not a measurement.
{"formula": "SrCa2Pt2", "space_group": "Cmc2_1", "property": "plasma frequency and Fermi velocity", "method": {"name": "r²SCAN", "program": "The DFT code and BoltzTraP2 26.3.1", "known_error": "In our tests on 28 metals, its plasma frequencies missed the measured ones by 13% in the median and were mostly too high, most of all in the magnets Fe and FeSn, at 1.7 and 2.6 times the measured."}, "notes": ["BoltzTraP2 interpolated the bands from 2423 irreducible k-points. The sums over the Fermi surface are at 300 K, without spin–orbit coupling. The plasma frequency is Drude's, unscreened. All electrons are taken to have one mean free path λ, which isn't calculated. Correlations that make electrons heavier are left out."], "values": {"plasma_frequency_eV": 1.51, "rms_fermi_velocity_1e5_m_per_s": 3.54, "resistivity_times_mean_free_path_1e-16_ohm_m2": 82.1, "lowest_plasma_frequency_eV": 1.39, "highest_plasma_frequency_eV": 1.71, "resistivity_times_mean_free_path_along_best_axis_1e-16_ohm_m2": 67.0, "resistivity_times_mean_free_path_along_worst_axis_1e-16_ohm_m2": 95.2}, "structure": {"cell": {"a": 4.362, "b": 13.594, "c": 9.079}, "sites": [["Sr", "4a", 0, 0.0937, 0], ["Ca", "4a", 0, 0.1852, 0.3815], ["Ca", "4a", 0, 0.3854, 0.1502], ["Pt", "4a", 0, 0.2643, 0.6823], ["Pt", "4a", 0, 0.4445, 0.8329]], "relaxed_in": "r²SCAN", "starting_structure": "a calculated one from the Alexandria database"}, "ground_state": {"method": "r²SCAN", "program": "dft", "energy_above_hull_meV_per_atom": 60, "magnetic_order": "none"}, "notes_on_the_results": {"notes": ["The plasma frequency is 1.71 eV along b, 1.40 along a and 1.39 along c, with a root mean square of 1.51. On their own k-mesh, these sums have 0.19 states per eV and atom at the Fermi level.", "The resistivity times λ is 67.0 × 10⁻¹⁶ Ω m² along b, 90.1 along a and 95.2 along c, with a harmonic mean of 82.1."]}, "run_times": {"this_property": ["r²SCAN single point with band energies, 10 runs (10 atoms, 162 k-points): from 17 s (bands at 66 k-points) to 96 s (bands at 1,211 k-points) on 16 vCPUs (AMD EPYC), summing to 7.2 min.", "BoltzTraP2, band interpolation and Boltzmann transport, 5 runs (10 atoms, 4 bands): from 3 s (144 irreducible k-points) to 42 s (2,423 irreducible k-points) on 4 vCPUs (AMD EPYC), summing to 58 s.", "Together these used 2.0 vCPU-hours."]}}